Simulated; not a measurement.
{"formula": "C8H5NO2", "space_group": "P-1", "property": "refractive index and optical absorption", "method": {"name": "r²SCAN+rVV10 by independent particles, moved to HSE06's gap, without excitons, local fields, phonons or spin–orbit coupling", "program": "dft", "known_error": "In our tests on three crystals of molecules or rare-gas atoms the refractive index was 6 to 9% too high, partly because their relaxed cells are denser than the measured ones."}, "notes": ["Local fields, which are strong in a molecule or a molecular ion, would lower the index most along its bonds, and can halve the birefringence, though they hardly changed a carbonate's.", "The onsets rest on HSE06's gap, which is too narrow in such crystals, and leave out excitons, which lower a real edge and so take back much of that error, or reverse it. In our two tests, that gap lay 0.3 and 0.4 eV above the measured edge of absorption.", "Coordinates of k are in the reciprocal axes of the conventional cell.", "The remaining notes are on the crystal's structure and ground state.", "In a crystal of molecules, the gap in r²SCAN+rVV10 was typically 35 to 45% narrower than by G₀W₀ in our tests."], "structure": {"cell": {"a": 3.657, "b": 7.132, "c": 12.333, "alpha": 95.21, "beta": 92.82, "gamma": 100.25}, "sites": [["C", "2i", 0.0114, 0.4616, 0.2121], ["C", "2i", 0.0613, 0.8937, 0.2899], ["C", "2i", 0.0767, 0.2635, 0.6553], ["C", "2i", 0.102, 0.4565, 0.6895], ["C", "2i", 0.1804, 0.5473, 0.1281], ["C", "2i", 0.2135, 0.9009, 0.1895], ["C", "2i", 0.2663, 0.5921, 0.6196], ["C", "2i", 0.2826, 0.7442, 0.1115], ["H", "2i", 0.0371, 0.6935, 0.7979], ["H", "2i", 0.0525, 0.0331, 0.3321], ["H", "2i", 0.182, 0.2306, 0.5765], ["H", "2i", 0.2539, 0.451, 0.0628], ["H", "2i", 0.4169, 0.061, 0.0842], ["O", "2i", 0.3213, 0.0729, 0.1577], ["O", "2i", 0.4405, 0.7934, 0.028], ["N", "2i", 0.4011, 0.7083, 0.5667]], "relaxed_in": "r²SCAN+rVV10", "starting_structure": "a measured one from the Crystallography Open Database"}, "values": {"refractive_index_at_long_wavelengths": 1.96, "electronic_permittivity": 3.98, "refractive_index_at_589_nm": 2.11, "refractive_index_at_589_nm_by_polarisation": {"at 29° from a": 1.54, "at 40° from b": 2.03, "at 45° from c": 2.76}, "birefringence_at_long_wavelengths": 0.938, "birefringence_at_589_nm": 1.217, "abbe_number": 6.8, "onset_of_direct_absorption_at_1_per_μm_eV": 3.2, "onset_above_band_gap_eV": 0.11, "onset_of_direct_absorption_at_10_per_μm_eV": 3.27, "direct_absorption_at_589_nm_per_μm": 0, "efficiency_of_an_ideal_solar_cell_0.5_μm_thick_by_direct_absorption_percent": 2.8}, "ground_state": {"method": "r²SCAN+rVV10", "program": "dft", "energy_above_hull_meV_per_atom": 336, "magnetic_order": "none"}, "notes_on_the_results": {"notes": ["Every transition is moved up by 0.65 eV, which makes the least direct gap 3.12 eV, as in HSE06. The band gap in HSE06 is 3.09 eV, and without phonons nothing is absorbed between the two.", "The transition across r²SCAN+rVV10's least direct gap, at the zone-boundary point k = (0.5, −0.5, 0), is forbidden or nearly so: its Kane energy 2|p|²/m is under 0.01 eV. The first transition at that point whose mean Kane energy is 1 eV or more lies 0.36 eV higher.", "Some polarisation reaches 1 per μm at 3.17 eV, and at 3.36 eV all of them do, a spread of 0.19 eV. The first polarisation lies at 32° from b and the last at 38° from c, 84° apart.", "Up to 10 eV, the mean ε₂, smoothed by 0.1 eV, has 5 peaks, of which the lowest in energy and the most prominent are 10 at 3.4 eV, 6.1 at 3.9 eV, 4.0 at 5.0 eV and 3.3 at 9.1 eV.", "The mean indices, the absorption, its onsets and the efficiency are from n and k averaged over the three principal polarisations, whose permittivities are the eigenvalues of the complex tensor. The electronic permittivity is the mean of those eigenvalues in the static limit, and so needn't be the mean index squared.", "Sunlight (AM1.5G) offers 1.4 mA/cm² above the band gap of 3.09 eV, of which a film 500 nm thick on a mirror, with no reflection at its front, absorbs 1.1. With only the radiative loss of a perfect absorber with that gap, a film's efficiency would be 2.8%.", "The remaining notes are on the crystal's structure and ground state.", "Its volume ends 7% smaller than in the measured structure from which it began. The calculation leaves out thermal and zero-point expansion.", "Another structure of this formula, one from the Materials Project in space group P2_1/c, made of separate C₈H₅O₂N molecules whose atoms are bonded differently, lies 133 meV per atom below the crystal."]}, "run_times": {"this_property": ["HSE06 single point with band energies (32 atoms, 36 k-points, bands at 9 k-points): 22 s on 16 vCPUs (AMD EPYC).", "r²SCAN+rVV10 single point with independent-particle optics (32 atoms, 56 k-points, 131 bands, k·p interpolation between the k-points): 27 s on 16 vCPUs (AMD EPYC).", "r²SCAN+rVV10 single point with independent-particle optics (32 atoms, 56 k-points, 1 k-point for the optics, 42 empty bands): 16 s on 16 vCPUs (AMD EPYC).", "Together these used 17 vCPU-minutes."]}}